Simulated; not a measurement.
{"formula": "ZnCr2O4", "space_group": "Fd-3m", "property": "the electronic and static permittivities, Born charges and optical vibrations at Γ", "method": {"name": "the dielectric response, starting from the crystal as relaxed in r²SCAN+U (U = 1 eV on Cr)", "program": "our DFT code", "run_in": "r²SCAN+U, with HSE06's ε∞", "by_quantity": ["birefringence: HSE06, on the structure from r²SCAN+U, of the electrons alone, at long wavelengths; in size", "electronic permittivity: HSE06, on the structure from r²SCAN+U", "refractive index: HSE06, on the structure from r²SCAN+U, of the electrons alone, at long wavelengths"], "in_general": "Perturbation theory gives the electronic permittivity and, except in most magnets, the Born charges. Where it can't take the ground state's functional, another stands in. Harmonic vibrations give the ions' part. Against measurements, r²SCAN's electronic permittivity was typically 5% off (HSE06's 2%), at worst 31% high or 66% low, and the top frequency 3%. Across 120 crystals, r²SCAN's static permittivity was typically 4% off below 20, and 21% above. Our DFT code gives the electrons' response and force constants. A repeat uses VASP. Our own scripts take slopes where runs give only forces or Berry phases, impose symmetry and sum rules, find the modes, and apply Gonze and Lee's formulas."}, "caution": "Some of these results are doubtful; see the notes after them.", "values": {"electronic_permittivity": "4.38 (in HSE06, on the structure from r²SCAN+U)", "static_permittivity": 9.2, "refractive_index": "2.093 (in HSE06, on the structure from r²SCAN+U)", "birefringence": "0 (in HSE06, on the structure from r²SCAN+U)", "lowest_optical_vibration_at_Γ_in_cm⁻¹": "183 (in r²SCAN+U)", "highest_vibration_at_Γ_without_the_longitudinal_shift_in_cm⁻¹": "687 (in r²SCAN+U)", "highest_vibration_at_Γ_with_the_longitudinal_shift_in_cm⁻¹": 716}, "structure": {"origin_choice": 2, "cell": {"a": 8.33}, "sites": [["Zn", "8a", 0.125, 0.125, 0.125], ["Cr", "16d", 0.5, 0.5, 0.5], ["O", "32e", 0.2611, 0.2611, 0.2611]], "relaxed_in": "r²SCAN+U (U = 1 eV on Cr)", "starting_structure": "a measured one from the Crystallography Open Database"}, "notes_on_the_results": {"notes": ["Our DFT code calculated the vibrations at Γ and the Born charges in r²SCAN+U, from the forces and the Berry phases with atoms moved, for the relaxed crystal, in its magnetic order and averaged over that order's domains. Perturbation theory here doesn't take that functional with spin, so the electronic permittivity is HSE06's, on the same structure. The field's k-mesh was a little too coarse. So the response is corrected by half of the change that PBEsol+U shows from that mesh to a converged one, since HSE06's electronic permittivity changed by about that share in our tests. Uncorrected, its mean is 4.32. In our tests HSE06's electronic permittivity was 5% below the measured one in MnO, and 7 to 25% below PBEsol+U's in four oxides.", "Electronic permittivity ε∞, with the ions held: 4.38. Well below the gap and above the vibrations, the mean gives a refractive index of 2.093.", "Born charges in e, as means over directions: Zn +2.31, Cr +2.97 (principal values +2.37, +2.37 and +4.17), O −2.06.", "Static permittivity, with the ions free and the cell held: 9.19. Of the 4.81 that the ions add to the mean, 3.12 comes from the vibration at 488 cm⁻¹ (kinetic energy 67% O and 33% Cr), 0.76 from that at 185 cm⁻¹ (57% Zn, 29% Cr and 14% O) and 0.57 from that at 608 cm⁻¹ (77% O and 22% Cr). The polar vibrations' mean frequency, weighted by what each adds and taken over inverse squares, is 349 cm⁻¹.", "Optical vibrations at Γ, without the longitudinal shift, in cm⁻¹: 183 (×3), 185* (×3), 208 (×3), 311 (×2), 364* (×3), 434 (×3), 454 (×2), 457, 463 (×3), 488* (×3), 491 (×2), 507 (×3), 604 (×3), 608* (×3), 654, 687. Those marked * are infrared-active. The lowest one's kinetic energy is 95% Zn, and the highest one's 100% O. With the field that a long polar wave brings, the highest frequency in any direction is 716 cm⁻¹, and that vibration's kinetic energy is 71% O and 26% Cr.", "For comparison, the crystal was relaxed again and calculated wholly in PBEsol, with a U of 2.8 eV on Cr. Its volume there is 0.6% smaller. That gives a mean electronic permittivity of 5.23 and a static one of 9.85, with the lowest vibration at 178 cm⁻¹."], "on_the_method": {"caveats": ["Our DFT code calculated the vibrations at Γ and the Born charges in r²SCAN+U, from the forces and the Berry phases with atoms moved, for the relaxed crystal, in its magnetic order and averaged over that order's domains. Perturbation theory here doesn't take that functional with spin, so the electronic permittivity is HSE06's, on the same structure. The field's k-mesh was a little too coarse. So the response is corrected by half of the change that PBEsol+U shows from that mesh to a converged one, since HSE06's electronic permittivity changed by about that share in our tests. Uncorrected, its mean is 4.32. In our tests HSE06's electronic permittivity was 5% below the measured one in MnO, and 7 to 25% below PBEsol+U's in four oxides."]}}, "run_times": {"this_calculation": ["Our DFT code, r²SCAN+U finite-difference Γ-point phonons with their ground state (28 atoms, 36 k-points, spin-polarised): 18 min on 16 vCPUs (Intel Xeon).", "Our DFT code, r²SCAN+U single point with Berry-phase polarisation (28 atoms, 48 k-points, spin-polarised): 2.2 min on 4 vCPUs (AMD EPYC).", "Our DFT code, r²SCAN+U single point with Berry-phase polarisation, 11 runs (28 atoms, 48 k-points, spin-polarised): 72 s to 2.1 min each on 16 vCPUs (AMD EPYC), summing to 17 min.", "Our DFT code, HSE06 single point (28 atoms, 8 k-points, spin-polarised): 3.0 min on 16 vCPUs (Intel Xeon).", "Our DFT code, HSE06 DFPT permittivity and Born charges with their ground state (28 atoms, 8 k-points, spin-polarised): 12 min on 16 vCPUs (AMD EPYC).", "Our DFT code, PBEsol+U single point, 3 runs (28 atoms, spin-polarised): from 34 s (36 k-points) to 2.2 min (150 k-points) on 4 vCPUs (Intel Xeon), summing to 4.1 min.", "Our DFT code, PBEsol+U single point with band energies, 6 runs (28 atoms, 150 k-points, spin-polarised): from 28 s (bands at 34 k-points) to 99 s (bands at 19 k-points) on 16 vCPUs, summing to 5.5 min.", "Our DFT code, PBEsol+U DFPT permittivity and Born charges with their ground state (28 atoms, 8 k-points, spin-polarised): 2.1 min on 4 vCPUs (AMD EPYC).", "Our DFT code, PBEsol+U DFPT permittivity and Born charges with their ground state (28 atoms, 64 k-points, spin-polarised): 4.0 min on 16 vCPUs (AMD EPYC).", "Our DFT code, PBEsol+U relaxation (28 atoms, 36 k-points, spin-polarised, 4 steps): 97 s on 16 vCPUs (Intel Xeon).", "Our DFT code, PBEsol+U DFPT Γ-point phonons, permittivity and Born charges with their ground state (28 atoms, 64 k-points, spin-polarised): 37 min on 16 vCPUs (Intel Xeon).", "Together these used 27 vCPU-hours."]}}